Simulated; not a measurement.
{"formula": "AlPO4", "space_group": "C222_1", "property": "electronic permittivity and Born charges", "method": {"name": "HSE06 perturbation theory, with the ions held, on the structure from r²SCAN", "program": "dft", "known_error": "In our tests of HSE06 on 19 crystals without moments, the electronic permittivity was typically 2% from the measured one, and at worst 35% too low."}, "notes": ["The indices and the reflectance, at normal incidence, hold well below the gap and above the vibrations, and the polarisability is by Clausius and Mossotti's relation. A single permittivity is a mean over directions, and the single index and the reflectance follow from the mean electronic permittivity. The principal indices are listed lowest first, and the birefringence is their spread.", "Tensors have x along a and y in the plane of a and b, and a Born tensor is that of the atom at its site's listed position, with a row for each direction of the field. An element's sites are numbered in the structure's order.", "The structure's stability wasn't tested in HSE06.", "The remaining notes are on the crystal's structure and ground state.", "The gap in r²SCAN is typically 20 to 30% too narrow, by our tests."], "caution": "The crystal's structure or ground state is in some doubt; see the notes after the results.", "values": {"electronic_permittivity": 2.11, "refractive_index": 1.45, "principal_refractive_indices": [1.451, 1.454, 1.454], "birefringence": 0.003, "reflectance_below_the_gap": 0.034, "electronic_polarisability_Å3_per_formula_unit": 5.69, "electronic_permittivity_tensor": [[2.11, 0, 0], [0, 2.11, 0], [0, 0, 2.1]], "born_charges_e": [{"site": "Al", "mean": 2.88, "tensor": [[2.91, 0, 0], [0, 2.88, -0.21], [0, 0.41, 2.83]]}, {"site": "P", "mean": 3.53, "tensor": [[3.51, 0, -0.26], [0, 3.56, 0], [0.46, 0, 3.53]]}, {"site": "O1", "mean": -1.61, "tensor": [[-1.36, 0.55, 0.48], [0.5, -1.75, -0.64], [0.38, -0.72, -1.72]]}, {"site": "O2", "mean": -1.59, "tensor": [[-1.86, -0.62, -0.52], [-0.67, -1.47, -0.45], [-0.62, -0.38, -1.46]]}]}, "measured": ["Measured on AlPO4 (P3221): electronic permittivity 2.32 (in the basal plane, optical value quoted from Weber's handbook).", "Measured on AlPO4 (P3221): electronic permittivity 2.35 (along c, optical value quoted from Weber's handbook).", "Measured on AlPO4 (berlinite): refractive index 1.529 (at 589 nm, single tabulated index).", "Measured on AlPO4 (cristobalite type): refractive index 1.465 (at 589 nm).", "Measured on AlPO4 (berlinite, P3121): refractive index 1.524 (at 589 nm)."], "structure": {"cell": {"a": 7.096, "b": 7.111, "c": 6.996}, "sites": [["Al", "4a", 0.1974, 0, 0], ["P", "4b", 0, 0.3043, 0.25], ["O", "8c", 0.0541, 0.1828, 0.0784], ["O", "8c", 0.1662, 0.4286, 0.3067]], "relaxed_in": "r²SCAN", "starting_structure": "a calculated one from the Materials Project"}, "ground_state": {"method": "r²SCAN", "program": "dft", "energy_above_hull_meV_per_atom": 8, "magnetic_order": "none"}, "notes_on_the_results": {"notes": ["The remaining notes are on the crystal's structure and ground state.", "The crystal lies 8 meV per atom above another structure of this formula, a measured one (COD 9010367) in space group P3_121."]}, "run_times": {"this_property": ["HSE06 single point (12 atoms, 16 k-points): 6 s on 16 vCPUs (AMD EPYC).", "HSE06 DFPT permittivity and Born charges with their ground state (12 atoms, 16 k-points, further k-points of its own for the field's response): 16 s on 16 vCPUs (AMD EPYC).", "Together these used 5.9 vCPU-minutes."]}}